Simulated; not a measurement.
{"formula": "YbCuAs2", "space_group": "P4/nmm", "property": "Bader charges", "method": {"name": "r²SCAN, with Bader's analysis of the density", "program": "our DFT code", "known_error": "In our tests on over 100 crystals, our DFT code's and VASP's mean charges of an element differed by 0.01 e in the median, and by about 0.3 e at most, in perchlorates, where our DFT code's match a calculation with all the electrons."}, "notes": ["Sites are numbered by element in the order of the structure's list, and are given only where an element's atoms differ by 0.05 e or more.", "A Bader charge is not an oxidation state: in a salt it's usually smaller, and in an alloy it also counts how the atoms share the space.", "Our own script averages the atoms' charges, and gives any maximum of the density on a bond between two like atoms of a non-metal or metalloid to those atoms.", "Electrons between the atoms, as in an electride, count as an atom's unless the density has a maximum there.", "The values leave out spin–orbit coupling.", "The remaining notes are on the crystal's structure and ground state.", "r²SCAN binds trivalent Yb too weakly, by about 0.6 eV for each Yb atom beyond its usual error, and divalent YbCl₂ by 0.4, in our tests against measurement. It also puts Yb's filled 4f levels too high, which narrows the gap of a compound of divalent Yb or closes it."], "caution": "The crystal's structure or ground state is in some doubt; see the notes after the results.", "structure": {"origin_choice": 2, "cell": {"a": 3.899, "c": 9.726}, "sites": [["Yb", "2c", 0.25, 0.25, 0.2631], ["Cu", "2a", 0.75, 0.25, 0], ["As", "2b", 0.75, 0.25, 0.5], ["As", "2c", 0.25, 0.25, 0.846]], "relaxed_in": "r²SCAN", "starting_structure": "a calculated one from the Materials Project"}, "values": {"mean_charges_e": {"Yb": 1.5, "Cu": 0.1, "As": -0.8}, "charges_of_unlike_sites_e": {"As1": -0.6, "As2": -1.01}, "mean_basin_volumes_Å3": {"Yb": 15.2, "Cu": 12.8, "As": 23.0}}, "ground_state": {"method": "r²SCAN", "program": "our DFT code", "energy_above_hull_meV_per_atom": 0, "magnetic_order": "antiferromagnetic", "kind_of_order_is_decided_in_this_method": false}, "notes_on_the_results": {"notes": ["The remaining notes are on the crystal's structure and ground state.", "The magnetic order is undecided, since the lowest states are too close to rank with confidence. Only some starts reach its moments, and DFT often gives such a metal moments that the real one lacks, so this one's may not be real.", "Spin–orbit coupling takes the ground state's density of states at the Fermi level from 0.79 to 1.12 per eV per atom. So large a change may come from a sharp peak, and is then unreliable.", "Spin–orbit coupling takes the ground state's largest spin moment from 0.21 to 0.13 μB."]}, "run_times": {"this_property": ["Our DFT code, r²SCAN single point with Bader charges (16 atoms, 324 k-points, spin-polarised): 52 s on 16 vCPUs (AMD EPYC)."]}}